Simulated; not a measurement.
{"material": "Pb(111) on ZrO₂(100) (polar orthorhombic hafnia structure)", "family": "metal films on oxides and halides", "design": {"metal": "Pb(111)", "substrate": "o-ZrO2(100)"}, "interface": "Pb(111) on ZrO₂(100) (polar orthorhombic hafnia structure)", "metal_structure": "fcc", "model": "A clean film on a clean face, at 0 K. It is strained to a common cell with at least six of its atoms to a layer, and never to a smaller one or a multiple of that, even where the two lattices match, so it usually meets the face at many different sites. The work of adhesion is the work to part them, or twice the metal's surface energy if that is less. The contact angle follows from it by the Young–Dupré equation.", "method": "r²SCAN+rVV10 with PAW at 450 eV, in the DFT code. The learned potential PET-MAD searched for the face's reconstruction and the film's placing, and DFT relaxed the lowest that it found, with the ceramic's lower half held and the film's outer layers rigid. There is no dipole correction. Each material's crystal and surface energy, and an insulator's band edges, were calculated once beforehand, and aren't among this design's timed runs.", "check_against_measurements": {"summary": "The work of adhesion was compared with published wetting, mostly read at second hand (Harding 1970, Ogino 1973, Li 1992, Gladkikh 2015, and others). Nearly all is of liquid drops, whose works were divided by 0.78, the median ratio of the liquids' measured tensions to the calculated surface energies. On 46 pairs, changes were 0.73 J/m² off, against 0.84 for predicting none, but changes of substrate alone were no better than predicting none, and Fe, Co and Ni on silica came out about 1 J/m² too low. So the least change is supported only for a change of metal. A single contact angle, fitted to all pairs, does better, at 0.60. Pairs that reacted in the laboratory were left out, though some are allowed here, such as Ti on MgO. The angle was not scored, and the height and the barrier are unchecked. Three pairs that were found later, on Y₂O₃ and BaTiO₃, were missed by 0.4 to 0.6 J/m², and leave those figures nearly as they are. Only 16 of the listed crystals were compared, so the rest are unchecked, as are films of Sb, Bi and compounds.", "properties": {"work of adhesion": {"bar": "missed, with an error in a change of 0.73 J/m² where at most 0.45 was allowed, and 73% of signs right where 80% were needed", "least_change_taken_as_resolved": "0.8 J/m²"}}, "failed": {"a work of adhesion's change between two substrates": "an error in a change of 0.68 J/m², against a bar of 0.45 and 0.60 for predicting no change"}}, "work_of_adhesion_J_per_m2": 0.4, "work_to_part_J_per_m2": 0.4, "work_to_part_before_sides_relax_J_per_m2": 0.42, "work_to_part_by_PET_MAD_J_per_m2": 0.3, "given_back_as_sides_relax_J_per_m2": {"film": 0.01, "ceramic": 0.01}, "contact_angle_degrees": 98, "metal_surface_energy_J_per_m2": 0.47, "ceramic_surface_energy_mean_of_both_faces_J_per_m2": 1.82, "first_layer_above_highest_ceramic_atom_angstrom": 2.73, "first_layer_to_nearest_ceramic_atom": {"Pb–O": {"least_angstrom": 2.75, "mean_angstrom": 3.22, "film_atoms": 12, "film_atoms_near_the_least": 4, "near_means_within_angstrom": 0.35}, "Pb–Zr": {"least_angstrom": 3.74, "mean_angstrom": 4.06, "film_atoms": 12, "film_atoms_near_the_least": 7, "near_means_within_angstrom": 0.35}}, "in_the_top_angstrom_of_a_cell_of_the_bare_face": "2 O and 1 Zr", "area_angstrom2": 128.7, "film_principal_strains": [0.0241, -0.0148], "angle_as_laid_between_film_shortest_in_plane_bond_and_face_shortest_repeat_degrees": 14.0, "k_mesh": [4, 2, 1], "electron_barrier_with_HSE06_edges_eV": 1.23, "ceramic_HSE06_gap_on_its_mesh_eV": 5.52, "barrier_range_over_the_middle_atoms_eV": 0.22, "barrier_definition": "The bulk's HSE06 conduction edge, lined up on the electrostatic potential at the slab's middle atoms, less the slab's r²SCAN+rVV10 Fermi level. The range is the span of those atoms' line-ups. That span is between single sites of a thin, relaxed slab, and isn't the mean's error. In 173 test designs the innermost atoms alone moved the mean by at most about 0.25 eV.", "bulk_HSE06_and_r2SCAN_edges_seconds_on_16_CPUs": 137, "crystals": ["ZrO₂ is indexed in Pca21, with a = 5.271 Å, b = 5.061 Å, c = 5.084 Å, as DFT relaxed it. It started from the Materials Project's entry mp-556605, which PET-MAD relaxed first."], "structure_relaxed_by_PET_MAD": {"cell_angstrom": [[5.061, 5.084, 0.0], [-15.184, 10.169, 0.0], [0.0, 0.0, 32.486]], "elements": ["O", "O", "O", "O", "O", "O", "O", "O", "O", "O", "Zr", "Zr", "Zr", "Zr", "Zr", "Zr", "Zr", "Zr", "Zr", "Zr", "O", "O", "O", "O", "O", "O", "O", "O", "O", "O", "O", "O", "O", "O", "O", "O", "O", "O", "O", "O", "Zr", "Zr", "Zr", "Zr", "Zr", "Zr", "Zr", "Zr", "Zr", "Zr", "O", "O", "O", "O", "O", "O", "O", "O", "O", "O", "O", "O", "O", "O", "O", "O", "O", "O", "O", "O", "Zr", "Zr", "Zr", "Zr", "Zr", "Zr", "Zr", "Zr", "Zr", "Zr", "O", "O", "O", "O", "O", "O", "O", "O", "O", "O", "O", "O", "O", "O", "O", "O", "O", "O", "O", "O", "Zr", "Zr", "Zr", "Zr", "Zr", "Zr", "Zr", "Zr", "Zr", "Zr", "O", "O", "O", "O", "O", "O", "O", "O", "O", "O", "Pb", "Pb", "Pb", "Pb", "Pb", "Pb", "Pb", "Pb", "Pb", "Pb", "Pb", "Pb", "Pb", "Pb", "Pb", "Pb", "Pb", "Pb", "Pb", "Pb", "Pb", "Pb", "Pb", "Pb", "Pb", "Pb", "Pb", "Pb", "Pb", "Pb", "Pb", "Pb", "Pb", "Pb", "Pb", "Pb", "Pb", "Pb", "Pb", "Pb", "Pb", "Pb", "Pb", "Pb", "Pb", "Pb", "Pb", "Pb"], "positions_angstrom": [[-5.031, 11.456, 5.5], [0.03, 6.371, 5.5], [-5.031, 6.371, 5.5], [-10.093, 11.456, 5.5], [0.03, 1.287, 5.5], [-12.684, 9.087, 5.714], [-2.561, 9.087, 5.714], [-7.622, 9.087, 5.714], [2.5, 4.002, 5.714], [-2.561, 4.002, 5.714], [-8.908, 12.732, 6.45], [-3.847, 7.648, 6.45], [-8.908, 7.648, 6.45], [1.214, 2.564, 6.45], [1.214, 7.648, 6.45], [-11.346, 10.267, 6.616], [-6.284, 5.182, 6.616], [-6.284, 10.267, 6.616], [3.838, 5.182, 6.616], [-1.223, 5.182, 6.616], [-7.37, 11.83, 7.29], [-2.308, 6.746, 7.29], [-7.37, 6.746, 7.29], [-12.431, 11.83, 7.29], [-2.308, 1.661, 7.29], [-10.01, 14.025, 7.591], [-4.948, 8.94, 7.591], [-10.01, 8.94, 7.591], [0.113, 3.856, 7.591], [-4.948, 3.856, 7.591], [-10.007, 11.491, 8.09], [-4.946, 6.406, 8.09], [-4.946, 11.491, 8.09], [0.116, 1.322, 8.09], [0.116, 6.406, 8.09], [-12.39, 9.384, 8.458], [-2.267, 9.384, 8.458], [-7.329, 9.384, 8.458], [2.794, 4.3, 8.458], [-2.267, 4.3, 8.458], [-11.341, 7.666, 9.055], [-1.218, 7.666, 9.055], [-6.279, 7.666, 9.055], [-11.341, 12.75, 9.055], [-1.218, 2.582, 9.055], [-14.02, 10.203, 9.337], [-3.898, 10.203, 9.337], [-8.959, 10.203, 9.337], [1.164, 5.119, 9.337], [-3.898, 5.119, 9.337], [-7.946, 12.0, 9.902], [-2.884, 6.916, 9.902], [-7.946, 6.916, 9.902], [-13.007, 12.0, 9.902], [2.177, 6.916, 9.902], [-10.316, 8.898, 10.425], [-5.254, 3.814, 10.425], [-5.254, 8.898, 10.425], [-10.316, 13.982, 10.425], [-0.193, 3.814, 10.425], [-5.254, 11.44, 10.615], [-0.193, 6.356, 10.615], [-5.254, 6.356, 10.615], [-10.316, 11.44, 10.615], [-0.193, 1.271, 10.615], [-12.989, 9.413, 11.132], [-2.867, 9.415, 11.136], [-7.926, 9.413, 11.132], [2.197, 4.327, 11.134], [-2.866, 4.331, 11.132], [-8.945, 12.731, 11.665], [-3.883, 7.646, 11.665], [-8.946, 7.646, 11.664], [1.17, 2.566, 11.664], [1.176, 7.648, 11.668], [-11.323, 10.181, 11.951], [-6.261, 5.096, 11.957], [-6.262, 10.181, 11.956], [3.857, 5.101, 11.957], [-1.203, 5.1, 11.958], [-7.345, 11.88, 12.606], [-2.285, 6.801, 12.608], [-7.346, 6.795, 12.614], [-12.411, 11.88, 12.613], [-2.282, 1.712, 12.607], [-10.016, 13.996, 12.974], [-4.951, 8.908, 12.975], [-10.016, 8.912, 12.961], [0.108, 3.827, 12.966], [-4.956, 3.827, 12.967], [-10.02, 11.447, 13.454], [-4.959, 6.358, 13.467], [-4.954, 11.446, 13.458], [0.107, 1.277, 13.464], [0.103, 6.361, 13.458], [-12.439, 9.266, 13.76], [-2.311, 9.27, 13.774], [-7.374, 9.259, 13.759], [2.75, 4.18, 13.77], [-2.317, 4.179, 13.759], [-11.366, 7.68, 14.383], [-1.249, 7.672, 14.387], [-6.316, 7.666, 14.379], [-11.387, 12.748, 14.368], [-1.25, 2.596, 14.39], [-13.989, 10.148, 14.573], [-3.868, 10.149, 14.578], [-8.921, 10.155, 14.572], [1.196, 5.071, 14.582], [-3.864, 5.06, 14.586], [-7.629, 11.595, 15.355], [-2.568, 6.497, 15.363], [-7.654, 6.517, 15.37], [-12.698, 11.58, 15.367], [2.476, 6.519, 15.361], [-10.103, 8.867, 15.552], [-5.025, 3.743, 15.566], [-5.072, 8.874, 15.577], [-10.1, 13.918, 15.577], [0.001, 3.791, 15.56], [4.397, 6.719, 18.312], [-4.89, 18.634, 18.16], [1.023, 7.582, 18.203], [6.934, 9.254, 18.351], [-7.421, 16.061, 18.284], [-3.206, 11.819, 18.258], [2.698, 13.526, 18.317], [3.56, 10.129, 18.257], [-6.622, 12.632, 18.382], [-0.626, 14.362, 18.21], [0.16, 10.99, 18.339], [-4.067, 15.186, 18.414], [4.97, 8.648, 21.042], [-9.371, 15.439, 21.1], [1.596, 9.504, 21.035], [2.446, 6.109, 21.037], [-6.842, 17.973, 21.123], [-2.618, 13.741, 21.139], [-1.783, 10.354, 21.052], [4.134, 12.05, 21.039], [-6.007, 14.572, 21.107], [-5.155, 11.202, 21.129], [0.756, 12.9, 21.06], [-3.477, 17.122, 21.122], [5.607, 10.522, 24.126], [6.451, 7.132, 24.126], [2.233, 11.369, 24.126], [3.077, 7.979, 24.126], [3.92, 4.59, 24.126], [-1.985, 15.606, 24.126], [-1.141, 12.216, 24.126], [-0.298, 8.827, 24.126], [-5.359, 16.453, 24.126], [-4.515, 13.064, 24.126], [-3.672, 9.674, 24.126], [-7.89, 13.911, 24.126], [4.483, 6.567, 26.986], [-4.797, 18.43, 26.986], [1.108, 7.414, 26.986], [7.013, 9.109, 26.986], [-7.327, 15.888, 26.986], [-3.109, 11.651, 26.986], [2.795, 13.346, 26.986], [3.639, 9.957, 26.986], [-6.484, 12.499, 26.986], [-0.579, 14.194, 26.986], [0.265, 10.804, 26.986], [-3.953, 15.041, 26.986]]}, "structure_relaxed_by_DFT": {"cell_angstrom": [[5.061, 5.084, 0.0], [-15.184, 10.169, 0.0], [0.0, 0.0, 32.486]], "elements": ["O", "O", "O", "O", "O", "O", "O", "O", "O", "O", "Zr", "Zr", "Zr", "Zr", "Zr", "Zr", "Zr", "Zr", "Zr", "Zr", "O", "O", "O", "O", "O", "O", "O", "O", "O", "O", "O", "O", "O", "O", "O", "O", "O", "O", "O", "O", "Zr", "Zr", "Zr", "Zr", "Zr", "Zr", "Zr", "Zr", "Zr", "Zr", "O", "O", "O", "O", "O", "O", "O", "O", "O", "O", "O", "O", "O", "O", "O", "O", "O", "O", "O", "O", "Zr", "Zr", "Zr", "Zr", "Zr", "Zr", "Zr", "Zr", "Zr", "Zr", "O", "O", "O", "O", "O", "O", "O", "O", "O", "O", "O", "O", "O", "O", "O", "O", "O", "O", "O", "O", "Zr", "Zr", "Zr", "Zr", "Zr", "Zr", "Zr", "Zr", "Zr", "Zr", "O", "O", "O", "O", "O", "O", "O", "O", "O", "O", "Pb", "Pb", "Pb", "Pb", "Pb", "Pb", "Pb", "Pb", "Pb", "Pb", "Pb", "Pb", "Pb", "Pb", "Pb", "Pb", "Pb", "Pb", "Pb", "Pb", "Pb", "Pb", "Pb", "Pb", "Pb", "Pb", "Pb", "Pb", "Pb", "Pb", "Pb", "Pb", "Pb", "Pb", "Pb", "Pb", "Pb", "Pb", "Pb", "Pb", "Pb", "Pb", "Pb", "Pb", "Pb", "Pb", "Pb", "Pb"], "positions_angstrom": [[-5.031, 11.456, 5.5], [0.03, 6.371, 5.5], [-5.031, 6.371, 5.5], [-10.093, 11.456, 5.5], [0.03, 1.287, 5.5], [-12.684, 9.087, 5.714], [-2.561, 9.087, 5.714], [-7.622, 9.087, 5.714], [2.5, 4.002, 5.714], [-2.561, 4.002, 5.714], [-8.908, 12.732, 6.45], [-3.847, 7.648, 6.45], [-8.908, 7.648, 6.45], [1.214, 2.564, 6.45], [1.214, 7.648, 6.45], [-11.346, 10.267, 6.616], [-6.284, 5.182, 6.616], [-6.284, 10.267, 6.616], [3.838, 5.182, 6.616], [-1.223, 5.182, 6.616], [-7.37, 11.83, 7.29], [-2.308, 6.746, 7.29], [-7.37, 6.746, 7.29], [-12.431, 11.83, 7.29], [-2.308, 1.661, 7.29], [-10.01, 14.025, 7.591], [-4.948, 8.94, 7.591], [-10.01, 8.94, 7.591], [0.113, 3.856, 7.591], [-4.948, 3.856, 7.591], [-10.007, 11.491, 8.09], [-4.946, 6.406, 8.09], [-4.946, 11.491, 8.09], [0.116, 1.322, 8.09], [0.116, 6.406, 8.09], [-12.39, 9.384, 8.458], [-2.267, 9.384, 8.458], [-7.329, 9.384, 8.458], [2.794, 4.3, 8.458], [-2.267, 4.3, 8.458], [-11.341, 7.666, 9.055], [-1.218, 7.666, 9.055], [-6.279, 7.666, 9.055], [-11.341, 12.75, 9.055], [-1.218, 2.582, 9.055], [-14.02, 10.203, 9.337], [-3.898, 10.203, 9.337], [-8.959, 10.203, 9.337], [1.164, 5.119, 9.337], [-3.898, 5.119, 9.337], [-7.946, 12.0, 9.902], [-2.884, 6.916, 9.902], [-7.946, 6.916, 9.902], [-13.007, 12.0, 9.902], [2.177, 6.916, 9.902], [-10.316, 8.898, 10.425], [-5.254, 3.814, 10.425], [-5.254, 8.898, 10.425], [-10.316, 13.982, 10.425], [-0.193, 3.814, 10.425], [-5.254, 11.44, 10.615], [-0.193, 6.356, 10.615], [-5.254, 6.356, 10.615], [-10.316, 11.44, 10.615], [-0.193, 1.271, 10.615], [-12.994, 9.426, 11.107], [-2.872, 9.426, 11.112], [-7.93, 9.424, 11.106], [2.19, 4.34, 11.11], [-2.871, 4.343, 11.107], [-8.96, 12.74, 11.702], [-3.897, 7.654, 11.701], [-8.961, 7.655, 11.701], [1.157, 2.573, 11.701], [1.163, 7.656, 11.704], [-11.342, 10.195, 11.978], [-6.279, 5.109, 11.982], [-6.281, 10.194, 11.982], [3.838, 5.115, 11.983], [-1.221, 5.112, 11.984], [-7.325, 11.916, 12.564], [-2.263, 6.84, 12.568], [-7.323, 6.834, 12.574], [-12.388, 11.922, 12.572], [-2.26, 1.752, 12.568], [-10.016, 14.022, 12.952], [-4.95, 8.932, 12.956], [-10.014, 8.937, 12.941], [0.109, 3.849, 12.949], [-4.953, 3.854, 12.948], [-10.007, 11.462, 13.446], [-4.947, 6.375, 13.459], [-4.941, 11.462, 13.44], [0.116, 1.294, 13.454], [0.118, 6.378, 13.441], [-12.446, 9.292, 13.736], [-2.314, 9.297, 13.753], [-7.384, 9.286, 13.739], [2.741, 4.209, 13.751], [-2.324, 4.208, 13.739], [-11.348, 7.715, 14.397], [-1.226, 7.706, 14.403], [-6.301, 7.7, 14.398], [-11.368, 12.783, 14.389], [-1.233, 2.63, 14.409], [-13.981, 10.174, 14.609], [-3.856, 10.18, 14.61], [-8.911, 10.185, 14.616], [1.205, 5.102, 14.623], [-3.853, 5.092, 14.627], [-7.622, 11.635, 15.305], [-2.553, 6.537, 15.312], [-7.661, 6.561, 15.315], [-12.693, 11.618, 15.312], [2.47, 6.567, 15.311], [-10.106, 8.868, 15.52], [-5.017, 3.747, 15.534], [-5.081, 8.898, 15.543], [-10.098, 13.93, 15.536], [-0.013, 3.812, 15.533], [4.385, 6.716, 18.288], [-4.915, 18.596, 18.253], [0.978, 7.53, 18.204], [6.931, 9.266, 18.307], [-7.447, 16.029, 18.279], [-3.256, 11.807, 18.26], [2.662, 13.545, 18.305], [3.506, 10.107, 18.232], [-6.638, 12.652, 18.351], [-0.694, 14.363, 18.23], [0.143, 11.023, 18.27], [-4.067, 15.225, 18.346], [4.938, 8.681, 20.975], [-9.381, 15.489, 21.066], [1.577, 9.539, 20.998], [2.423, 6.13, 20.984], [-6.869, 18.017, 21.088], [-2.64, 13.77, 21.098], [-1.794, 10.374, 20.985], [4.118, 12.086, 21.028], [-6.019, 14.599, 21.035], [-5.159, 11.231, 21.098], [0.735, 12.913, 21.013], [-3.488, 17.143, 21.071], [5.648, 10.524, 23.964], [6.491, 7.135, 23.964], [2.273, 11.372, 23.964], [3.117, 7.982, 23.964], [3.96, 4.593, 23.964], [-1.944, 15.609, 23.964], [-1.101, 12.219, 23.964], [-0.257, 8.83, 23.964], [-5.319, 16.456, 23.964], [-4.475, 13.066, 23.964], [-3.632, 9.677, 23.964], [-7.849, 13.914, 23.964], [4.523, 6.57, 26.824], [-4.756, 18.433, 26.824], [1.148, 7.417, 26.824], [7.053, 9.112, 26.824], [-7.287, 15.891, 26.824], [-3.069, 11.654, 26.824], [2.836, 13.349, 26.824], [3.679, 9.96, 26.824], [-6.444, 12.502, 26.824], [-0.539, 14.196, 26.824], [0.305, 10.807, 26.824], [-3.913, 15.044, 26.824]]}, "run_times": ["search of a film's placings with PET-MAD (168 atoms): 119 s on 16 vCPUs (AMD EPYC).", "r²SCAN+rVV10 relaxation of a slab, 5 runs (48 to 168 atoms): 106 to 692 s each on 16 vCPUs (AMD EPYC, Intel Xeon).", "r²SCAN+rVV10 levels of a slab (168 atoms): 263 s on 16 vCPUs (AMD EPYC)."]}